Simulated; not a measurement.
{"conductor": "Ag (fcc)", "boundary": "Σ21 (541)[-111] symmetric tilt boundary", "disorientation_deg": 21.8, "series": ["The resistance of grain boundaries in Ag (fcc): symmetric tilt about [-111]", "The resistance of the Σ21 (541)[-111] symmetric tilt boundary in cubic conductors"], "method": "Landauer transmission at zero bias between two semi-infinite perfect crystals, from plane-wave PAW DFT in our DFT code, in r²SCAN, PBEsol and LAK (the meta-GGA of Lebeda, Aschebrock and Kümmel), all on one structure. The junction's potential comes from a slab of 171 atoms, with about 15 Å or more of each crystal, k-points that span 38 Å or more, a Gaussian smearing of 0.1 eV and no search for lower electronic states. Each crystal's potential comes from a bulk run of its own. The plane waves fade out smoothly around 420 eV in r²SCAN, 330 eV in PBEsol and 570 eV in LAK. The conductance per area, G, is averaged over the electrons' energies at 300 K, with the atoms at rest, and is summed over 2,004 inequivalent k-points in r²SCAN, which the program refined. With G₁ and G₂ the perfect crystals' ballistic conductances, the specific resistance is 1/G − (1/G₁ + 1/G₂)/2, a formula that takes the arriving electrons' directions to be randomised. 1 fΩ m² is 10⁻¹⁵ Ω m². In r²SCAN, PBEsol and LAK we left out the program's second self-consistent run, at 300 K and on refined k-points.", "structure_found_by": "The clean boundary is flat, ordered and at 0 K. 2,062 trials on interatomic potentials, ranked by the learned potential PET-MAD, proposed its forms. r²SCAN relaxed the best in a periodic bicrystal, whose boundaries are about 13 Å apart, and this is the lowest that ended soundly, or the simplest that ties with it. It was then set between two perfect crystals at r²SCAN's lattice, which were held at the offset of that bicrystal's grains, and r²SCAN relaxed the 25 Å between them again, in a slab with about 7 Å or more of each.", "tests": "On 15 ordered grain boundaries in 11 conductors, 25 Å of each crystal in the slab changed the resistance by at most 0.5%. Relaxing a region about 10 Å thicker around each of those boundaries changed its resistance by at most 2%. As a second code, SIESTA with TBtrans repeated 200 of our smaller ordered boundaries in PBEsol, on the same structures and by the same formula. Of those, 95 had a guest, and 183 were drawn at random. It gave no result on 2 more. Our DFT code's whole resistance differed from SIESTA's by a median 1.3%, and by at most 20%.", "lab_check": "This method missed its lab check. As a share of what measured polycrystals show for each boundary crossed, which is itself uncertain by up to twofold, the median resistance of clean coincidence boundaries was about 90% in Al, 20% in Cu and 20% in Ni. Against less certain measurements it was about 50% in Au and 80% in Mo. Aluminium's coherent twin resisted 9 times as much as in its one measurement, in each of two programs. Earlier studies by this method missed too, as real boundaries in bulk metals resisted more than the calculated ones.", "results": {"r²SCAN": {"specific_resistance_fOhm_m2": 0.102, "conductance_per_fOhm_m2": 0.8233, "perfect_crystal's_ballistic_conductance_per_fOhm_m2": 0.899, "percent_of_channels_reflected": 8.44, "program's_estimate_of_the_k_sum's_error_in_the_conductance_percent": 0.2}, "PBEsol": {"specific_resistance_fOhm_m2": 0.111, "conductance_per_fOhm_m2": 0.8151, "perfect_crystal's_ballistic_conductance_per_fOhm_m2": 0.896, "percent_of_channels_reflected": 9.02, "program's_estimate_of_the_k_sum's_error_in_the_conductance_percent": 0.3}, "LAK": {"specific_resistance_fOhm_m2": 0.0996, "conductance_per_fOhm_m2": 0.8257, "perfect_crystal's_ballistic_conductance_per_fOhm_m2": 0.9, "percent_of_channels_reflected": 8.22, "program's_estimate_of_the_k_sum's_error_in_the_conductance_percent": 0.2}}, "range_across_methods_as_percent_of_their_mean": 10.6, "resistivity_that_one_such_boundary_across_a_line_every_10_nm_would_add_uOhm_cm": {"r²SCAN": 1.02, "PBEsol": 1.11, "LAK": 0.996}, "copper_calculated_likewise": {"boundary": "Σ21 (541)[-111] symmetric tilt boundary", "specific_resistance_fOhm_m2": {"r²SCAN": 0.115, "PBEsol": 0.114, "LAK": 0.118}, "this_boundary's_over_that": {"r²SCAN": 0.89, "PBEsol": 0.97, "LAK": 0.84}}, "the_boundary": {"about": "In r²SCAN, for the clean boundary in the periodic bicrystal. A bond joins atoms within 3.5 Å. An atom is disturbed if its neighbours lie, as a root mean square, over a tenth of the shortest bond from their places in either grain. The grains are distorted even in their middles, so the bicrystal's two boundaries interact. ", "lattice_constants_A": [4.105, 4.105, 4.105], "energy_J_m2": 0.491, "excess_volume_A3_per_A2": 0.3, "repeat's_area_A2": 54.6, "the_boundary's_plane_is": "a mirror", "disturbed_atoms_per_nm2": 34.8, "net_bonds_missing_per_nm2": 14.7, "shortest_distances_A": {"bicrystal": {"Ag–Ag": 2.64}, "bulk": {"Ag–Ag": 2.9}}}, "its_electrons": {"method": "r²SCAN", "percent_reflected_at_0.15_eV_below_the_Fermi_level_at_it_and_0.15_eV_above": [7.2, 8.5, 9.8], "least_and_most_Bader_charge_e": {"between_the_crystals": {"Ag": [-0.03, 0.03]}, "in_the_lower_crystal": {"Ag": 0.0}}}, "structure": {"repeat_in_the_plane_A": [[7.1102, 0.0, 0.0], [0.0, 7.6798, 0.0]], "lower_crystal": {"fills_the_heights_below_A": 0.307, "vectors_A": [[-7.1102, 0.0, 0.0], [0.0, -7.6798, 0.0], [-2.3701, 1.6457, 0.3167]], "atoms_A": [["Ag", 4.74, 3.017, 6.166]]}, "atoms_between_A": [["Ag", 4.739, 4.114, 0.467], ["Ag", 2.368, 5.759, 0.778], ["Ag", -0.004, 7.403, 1.094], ["Ag", 4.739, 1.371, 1.416], ["Ag", 2.372, 3.018, 1.726], ["Ag", -0.001, 4.661, 2.048], ["Ag", 4.735, 6.308, 2.369], ["Ag", 2.365, 0.274, 2.677], ["Ag", 0.0, 1.919, 2.992], ["Ag", 4.748, 3.568, 3.322], ["Ag", 2.366, 5.212, 3.624], ["Ag", -0.013, 6.85, 3.942], ["Ag", 4.736, 0.825, 4.269], ["Ag", 2.386, 2.476, 4.561], ["Ag", 0.006, 4.109, 4.909], ["Ag", 4.727, 5.752, 5.226], ["Ag", 2.352, 7.397, 5.516], ["Ag", 0.004, 1.373, 5.821], ["Ag", 4.777, 3.022, 6.203], ["Ag", 2.369, 4.66, 6.483], ["Ag", 7.074, 6.282, 6.795], ["Ag", 4.714, 0.28, 7.108], ["Ag", 2.403, 1.951, 7.356], ["Ag", 0.034, 3.564, 7.814], ["Ag", 4.722, 5.178, 8.107], ["Ag", 2.319, 6.823, 8.343], ["Ag", 7.083, 0.834, 8.598], ["Ag", 4.835, 2.498, 9.174], ["Ag", 2.396, 4.126, 9.407], ["Ag", 7.048, 5.72, 9.681], ["Ag", 4.67, 7.408, 9.896], ["Ag", 2.359, 1.422, 10.042], ["Ag", 0.118, 3.113, 10.878], ["Ag", 4.718, 4.625, 11.093], ["Ag", 2.308, 6.311, 11.196], ["Ag", 7.041, 0.364, 11.304], ["Ag", 5.058, 2.213, 12.649], ["Ag", 2.41, 3.807, 12.649], ["Ag", 7.059, 5.387, 12.649], ["Ag", 4.699, 7.047, 12.649], ["Ag", 2.399, 1.06, 12.649], ["Ag", 7.041, 0.364, 13.994], ["Ag", 2.308, 6.311, 14.102], ["Ag", 4.718, 4.625, 14.204], ["Ag", 0.118, 3.113, 14.42], ["Ag", 2.359, 1.422, 15.256], ["Ag", 4.67, 7.408, 15.402], ["Ag", 7.048, 5.72, 15.616], ["Ag", 2.396, 4.126, 15.89], ["Ag", 4.835, 2.498, 16.124], ["Ag", 7.083, 0.834, 16.7], ["Ag", 2.319, 6.823, 16.955], ["Ag", 4.722, 5.178, 17.191], ["Ag", 0.034, 3.564, 17.484], ["Ag", 2.403, 1.951, 17.941], ["Ag", 4.714, 0.28, 18.189], ["Ag", 7.074, 6.282, 18.503], ["Ag", 2.369, 4.66, 18.815], ["Ag", 4.777, 3.022, 19.095], ["Ag", 0.004, 1.373, 19.476], ["Ag", 2.352, 7.397, 19.781], ["Ag", 4.727, 5.752, 20.072], ["Ag", 0.006, 4.109, 20.389], ["Ag", 2.386, 2.476, 20.737], ["Ag", 4.736, 0.825, 21.029], ["Ag", -0.013, 6.85, 21.356], ["Ag", 2.366, 5.212, 21.674], ["Ag", 4.748, 3.568, 21.976], ["Ag", 0.0, 1.919, 22.306], ["Ag", 2.365, 0.274, 22.621], ["Ag", 4.735, 6.308, 22.929], ["Ag", -0.001, 4.661, 23.249], ["Ag", 2.372, 3.018, 23.571], ["Ag", 4.739, 1.371, 23.882], ["Ag", -0.004, 7.403, 24.204], ["Ag", 2.368, 5.759, 24.52], ["Ag", 4.739, 4.114, 24.831]], "upper_crystal": {"fills_the_heights_above_A": 24.991, "vectors_A": [[7.1102, 0.0, 0.0], [0.0, 7.6798, 0.0], [2.3701, -1.6457, 0.3167]], "atoms_A": [["Ag", 2.37, 4.663, 18.815]]}}, "run_times": ["r²SCAN relaxation between two leads, in our DFT code (121 atoms): 182 s on 32 vCPUs (AMD EPYC).", "r²SCAN transmission in our DFT code (171 atoms): 324 s on one H100.", "PBEsol transmission in our DFT code (171 atoms): 258 s on one H100.", "LAK transmission in our DFT code (171 atoms): 407 s on one H100."]}